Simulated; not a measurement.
{"molecule": "In(C5Me5)Me", "what": "The cross section and rate for the ionisation of methyl(pentamethylcyclopentadienyl)indium by electrons, with its polarisability, in the gas", "formula": "C11H18In", "ligands": {"C5Me5": "pentamethylcyclopentadienyl", "Me": "methyl"}, "about": "Each species is calculated as one molecule in vacuum, in its lowest form found. Molecules are chosen to fill series, and some have never been made.", "series": ["The ions of M(C5Me5)Me, in the gas", "The ions of InMeX, in the gas", "The ions of In(C5Me5)Meₙ, in the gas"], "method": {"structure": "The lowest form found of the neutral, a doublet, from starts that the learned potential OrbMol-v2 proposed. It was relaxed in ωB97X-D3(BJ), in PySCF.", "cross_section": "The binary-encounter-Bethe (BEB) model of Kim and Rudd (Phys. Rev. A 50, 3954), a formula with no fitted constant, on the binding and kinetic energies of Hartree–Fock orbitals from PySCF 2.15.1. Those are in def2-TZVP. The level with the largest share (96%) of the orbital that ωB97X-D3(BJ)'s ion lacks is moved to ωB97M-V's vertical ionisation energy, as is any that lies above that, and the others keep Hartree–Fock's energies, which are often too deep. The rates depend strongly on those levels, so they're rougher than the peak. It's the total over all the ions that a collision gives, but leaves out excitation followed by autoionisation. Orbitals of like energies are listed together. Atoms beyond Ne have that basis uncontracted, and SBKJC core potentials, after Huo and Kim (Chem. Phys. Lett. 319, 576). Ionisation from those cores is left out.", "on_G₀W₀'s_levels": "The same sum, on ωB97X-D3(BJ)'s orbitals in that basis, with their binding energies from PySCF's G₀W₀ (density-fitted, by analytic continuation), and with no level moved. Each estimates a band of the photoelectron spectrum, without spin–orbit coupling, though beyond about 20 eV a real band often breaks up into satellites. Levels that DFT puts deeper than 40 eV only keep DFT's energies, and are marked so. A level's make-up is Löwdin's, in the free atoms' orbitals. Each spin has levels of its own, which only roughly stand for the ion's multiplets.", "dipole_and_polarisability": "ωB97M-V without its VV10 term, in PySCF, with all electrons in x2c-TZVPPall and diffuse functions. The polarisability is the electronic part alone, from the dipole in small static fields."}, "checks_against_measurements": ["On 13 measured peak cross sections of main-group molecules (etchants, CO2 and halides of Si, Ga, Ge and Sn), BEB on Hartree–Fock's levels is off by a mean of 1.54 Å² (20.6%), and it misses the limits that were set beforehand (20% in values, 50% in their differences, and 85% of those with the right sign). Its mean signed error is -9.8%, and its largest is 3.71 Å². Its differences between related molecules are 38% off, and 10 of the 11 that are clearly not zero have the right sign. On those 13, BEB on G₀W₀'s levels is off by 22.7%, and misses the limits too. On 7 more (alcohols, oxides of nitrogen and C2H2), which are too few to judge, the two are off by 12.5% and 20.6%, or 16.1% and 19.5% with a rough value for SiMe4.", "The rates, and the cross sections away from the peak, aren't checked.", "On 240 measured photoelectron bands up to 20 eV, of 50 small closed-shell molecules with no metal (matched in order), G₀W₀ is off by a mean of 0.24 eV (1.6%) and at most 1.0 eV, which passes the limit of 3% that was set beforehand. On 58 measured first bands of closed shells, many with heavy atoms, G₀W₀ is off by a mean of 0.15 eV (1.3%) and at most 0.5 eV, which passes the limit of 3% that was set beforehand. Radicals' aren't checked.", "On 16 measured polarisabilities (of hydrides, halides, three metallocenes and OsO4), ωB97M-V is off by a mean of 0.31 Å³ (3.6%), which passes the limit of 6% that was set beforehand, as do its trends. It had no case like this one, so this counts as unchecked."], "vertical_ionisation_energy_eV": {"ωB97M-V": 6.05, "PBE0-D3(BJ)": 5.93, "r²SCAN-D4": 5.93, "B2GP-PLYP-D3(BJ)": 5.87}, "Hartree–Fock_orbitals_[binding_eV,kinetic_eV,electrons]": [[6.4, 29.6, 1, "moved to the ionisation energy"], [7.5, 30.3, 1], [7.7, 30.6, 2], [8.5, 25.6, 1], [9.6, 25.4, 1], [11.5, 29.4, 1], [12.7, 38.4, 4], [13.3, 26.3, 1], [13.6, 29.5, 1], [13.7, 38.9, 3], [13.8, 35.0, 1], [14.2, 28.2, 3], [14.6, 27.2, 5], [14.9, 26.6, 6], [15.5, 24.6, 4], [15.8, 30.2, 4], [16.8, 24.7, 2], [16.8, 29.6, 2], [18.8, 34.3, 4], [22.7, 41.6, 4], [24.0, 37.5, 1], [24.8, 43.8, 1], [25.9, 38.4, 4], [26.2, 37.5, 2], [27.1, 115.6, 10], [28.3, 44.4, 4], [31.9, 37.7, 2], [96.6, 89.6, 6], [143.9, 59.7, 2], [305.3, 435.9, 22]], "BEB_cross_section_Å²": {"8 eV": 0.597, "10 eV": 2.0, "12 eV": 3.45, "15 eV": 5.98, "20 eV": 12.6, "30 eV": 22.1, "50 eV": 30.1, "70 eV": 31.6, "100 eV": 30.7, "200 eV": 24.3, "500 eV": 14.3, "1000 eV": 8.69}, "its_peak": {"eV": 72, "Å²": 31.7}, "BEB_rate_coefficient_for_Maxwellian_electrons_m³_per_s": {"kT = 2 eV": {"value": 2.3e-15, "with_the_methods'_highest_and_lowest_ionisation_energies": [2.3e-15, 2.4e-15]}, "kT = 3 eV": {"value": 1.1e-14, "with_the_methods'_highest_and_lowest_ionisation_energies": [1.1e-14, 1.2e-14]}, "kT = 5 eV": {"value": 5.3e-14, "with_the_methods'_highest_and_lowest_ionisation_energies": [5.3e-14, 5.4e-14]}, "kT = 10 eV": {"value": 2.4e-13, "with_the_methods'_highest_and_lowest_ionisation_energies": [2.4e-13, 2.4e-13]}}, "on_G₀W₀'s_levels": {"G₀W₀_levels_[binding_eV,kinetic_eV,electrons,make-up]": [[6.1, 31.9, 1, "48% C 2p, 27% In 5s"], [7.5, 32.2, 3, "80% C 2p"], [8.1, 28.8, 1, "63% C 2p"], [9.5, 27.6, 1, "64% C 2p, 22% In 5s"], [10.4, 29.9, 1, "72% C 2p"], [11.4, 39.2, 4, "82% C 2p"], [12.3, 39.4, 4, "85% C 2p"], [12.5, 27.9, 2, "60% C 2p, 24% H 1s"], [13.3, 28.5, 4, "60% C 2p, 38% H 1s"], [13.7, 28.1, 6, "60% C 2p, 36% H 1s"], [13.9, 26.5, 4, "60% C 2p, 36% H 1s"], [14.4, 25.1, 4, "64% C 2p, 31% H 1s"], [14.5, 31.4, 4, "65% C 2p, 25% H 1s"], [15.1, 23.2, 2, "76% C 2p"], [15.1, 32.1, 2, "76% C 2p"], [16.6, 34.2, 4, "70% C 2p"], [19.6, 43.3, 4, "41% C 2s, 35% C 2p"], [21.0, 44.4, 1, "44% C 2s, 37% H 1s"], [21.4, 49.0, 1, "43% C 2s, 34% H 1s"], [22.3, 56.4, 2, "30% C 2s, 24% C 2p"], [22.8, 47.1, 4, "48% C 2s, 26% H 1s"], [23.2, 108.4, 9, "85% In 4d"], [23.4, 99.8, 1, "78% In 4d"], [24.1, 40.9, 4, "56% C 2s, 22% C 2p"], [26.5, 38.2, 2, "68% C 2s, 21% C 2p"], [84.3, 89.9, 6, "100% In 4p", "DFT's"], [127.4, 60.5, 2, "99% In 4s", "DFT's"], [279.3, 435.5, 22, "99% C 1s", "DFT's"]], "BEB_cross_section_Å²": {"8 eV": 0.582, "10 eV": 2.04, "12 eV": 3.64, "15 eV": 7.36, "20 eV": 15.3, "30 eV": 26.2, "50 eV": 34.7, "70 eV": 36.1, "100 eV": 34.7, "200 eV": 27.3, "500 eV": 16.0, "1000 eV": 9.67}, "its_peak": {"eV": 70, "Å²": 36.1}, "BEB_rate_coefficient_for_Maxwellian_electrons_m³_per_s": {"kT = 2 eV": 2.4e-15, "kT = 3 eV": 1.3e-14, "kT = 5 eV": 6.3e-14, "kT = 10 eV": 2.8e-13}, "agreement": "Its first level, at 6.15 eV, is 2% above ωB97M-V's vertical ionisation energy. Its peak is 14% above that on Hartree–Fock's levels, and its rate at kT = 3 eV is 13% above theirs."}, "in_ωB97M-V": {"dipole_moment_D": 0.34, "mean_polarisability_Å³": 27.1}, "atoms_in_ωB97X-D3(BJ)_Å": "In 0.000 0.000 0.000; C 1.550 -2.867 -1.409; C 1.098 -1.470 -1.741; C 1.928 -0.308 -1.801; C 3.385 -0.255 -1.435; C 1.144 0.775 -2.275; C 1.624 2.183 -2.491; C -0.182 0.300 -2.513; C -1.310 1.083 -3.128; C -0.204 -1.104 -2.218; C -1.356 -2.039 -2.447; H 1.905 -3.395 -2.312; H 0.735 -3.468 -0.978; H 2.380 -2.865 -0.686; H 4.026 -0.536 -2.288; H 3.687 0.756 -1.122; H 3.624 -0.943 -0.609; H 0.807 2.912 -2.380; H 2.412 2.458 -1.773; H 2.044 2.316 -3.503; H -2.292 0.704 -2.806; H -1.281 1.024 -4.230; H -1.261 2.149 -2.858; H -1.325 -2.465 -3.466; H -1.343 -2.881 -1.739; H -2.324 -1.526 -2.335; C 1.259 1.523 1.028; H 0.938 1.612 2.075; H 2.307 1.196 0.968; H 1.126 2.479 0.500", "run_times": ["ωB97X-D3(BJ) relaxations of a neutral species, with its vibrations, and its single points in four functionals and with spin–orbit coupling, and its ions at that structure, its Hartree–Fock orbitals and its dipole in small fields, in PySCF (30 atoms): 2,967 s on 16 vCPUs (AMD EPYC).", "ωB97X-D3(BJ) single points of a neutral and its cation, with the neutral's Hartree–Fock orbitals and G0W0 levels, in PySCF (30 atoms): 955 s on 16 vCPUs (AMD EPYC)."]}